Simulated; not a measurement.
{"formula": "Mg2FeCo3", "space_group": "R-3m", "property": "magnetic moments under pressure", "method": {"name": "r²SCAN, from cells of slightly less and more volume with the shape and atoms relaxed, at 0 K", "program": "dft", "known_error": "In our tests of r²SCAN on three strongly magnetic metals, the net moment's fall with pressure was within 12% of the measured one in two of them, but three times too small in YFe₂, and in 29 crystals whose d ln m/d ln V was 1 or more, another meta-GGA found no magnetic order in half, and typically differed by a factor of two in the rest."}, "notes": ["The remaining notes are on the crystal's structure and ground state.", "r²SCAN puts the magnetic metals Cr, Fe and Co too low in energy beside many of their compounds, so one that has been made can seem unstable, most of all where that element is among its competing phases.", "r²SCAN can give a metal moments that are too large, or that the real one lacks, and can choose the wrong order."], "values": {"log_moment_slope_with_log_volume": 0.51, "hydrostatic_bulk_modulus_GPa": 121}, "structure": {"cell": {"a": 4.862, "c": 11.921}, "sites": [["Mg", "6c", 0, 0, 0.3767], ["Fe", "3a", 0, 0, 0], ["Co", "9d", 0.5, 0, 0.5]], "relaxed_in": "r²SCAN", "starting_structure": "a calculated one from the Alexandria database"}, "ground_state": {"method": "r²SCAN", "program": "dft", "energy_above_hull_meV_per_atom": 99, "magnetic_order": "ferromagnetic"}, "notes_on_the_results": {"notes": ["With 2% less and more volume (steps of 0.02 in ln V), and the shape and atoms relaxed, in the same magnetic order, the pressure changes by +2.54 and −2.31 GPa, which is a bulk modulus of 121 GPa. Each 1% of volume changes a by 0.33% and c by 0.34%.", "The integral of the spin density's size, which is 1.57 μB per atom, changes by −1.01% when squeezed and by +1.02% when stretched, so d ln m/d ln V is 0.51. The net moment changes by −0.051 and +0.058 μB per formula unit."]}, "run_times": {"this_property": ["r²SCAN relaxation in a fixed cell, 7 runs (6 atoms, 10×10×10 k-mesh, spin-polarised): from 6 s (1 step) to 13 s (3 steps) on 16 vCPUs (AMD EPYC), summing to 66 s."]}}